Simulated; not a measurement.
{"formula": "Li2SrNiH6", "space_group": "C2/m", "property": "relaxed structure and formation energy", "method": {"name": "r²SCAN", "program": "dft", "known_error": "On compounds other than oxides and halides in our tests, it missed measured formation enthalpies by 0.06 eV per atom and volumes by 1.6% on average. Its competing phases and elements may have used any of our builds. Put on one zero, their energies agreed within 0.13 meV per atom in nine of ten, but about one magnetic run in fifty ended in another state."}, "notes": ["A learned potential took the relaxation's first steps, and DFT finished it. No distortion of lower symmetry was looked for, except any that an order of spins or orbitals brings, so the crystal may be unstable against one.", "The hull is built from a list of measured and predicted phases of these elements, in the same method. Most of those were relaxed by a learned potential and then loosely by DFT, which in a few left the potential's cell as it was.", "In our tests the cohesive energies of 22 transition metals missed by 0.4 eV per atom on average, and a compound carries its elements' errors in proportion.", "The formation energy leaves out zero-point energy, which matters with so much hydrogen.", "A label such as H1 counts that element's sites, in the structure's order.", "Our list of phases has no other structure of this formula, so none was compared."], "structure": {"cell": {"a": 7.127, "b": 4.42, "c": 7.095, "beta": 112.4}, "sites": [["Li", "4i", 0.1991, 0, 0.6225], ["Sr", "2a", 0, 0, 0], ["Ni", "2d", 0, 0.5, 0.5], ["H", "4i", 0.2935, 0, 0.8979], ["H", "8j", 0.056, 0.2615, 0.379]], "relaxed_in": "r²SCAN", "before_relaxation": {"source": "a calculated one from the Alexandria database", "space_group": "C2/m", "cell": {"a": 7.122, "b": 4.438, "c": 7.137, "beta": 112.64}, "sites": [["Li", "4i", 0.1994, 0, 0.623], ["Sr", "2a", 0, 0, 0], ["Ni", "2d", 0, 0.5, 0.5], ["H", "4i", 0.2938, 0, 0.8987], ["H", "8j", 0.0553, 0.2599, 0.3773]]}}, "values": {"formation_energy_eV_per_atom": -0.372, "energy_above_hull_meV_per_atom": 82, "cohesive_energy_eV_per_atom": 2.73, "band_gap_eV": 0.92, "gap_is_direct": false, "least_direct_gap_eV": 1.54, "density_g_per_cm3": 2.67, "volume_Å3_per_atom": 10.33, "magnetic_order": "none", "dimensions_of_bonding": 3, "is_polar": false, "nearest_neighbours_Å": {"Ni–H": 1.51, "Li–H": 1.81, "Sr–H": 2.46}, "neighbours": {"Li": "7 H at 1.81 to 2.15 Å", "Sr": "10 H (2 at 2.46, 4 at 2.60 and 4 at 2.81 Å)", "Ni": "4 H at 1.51 Å [NiH₄ square]", "H1": "1 Li at 1.81 Å and 3 Sr (1 at 2.46 and 2 at 2.60 Å)", "H2": "1 Ni at 1.51 Å, 3 Li (1 at 2.00, 1 at 2.04 and 1 at 2.15 Å) and 1 Sr at 2.81 Å"}, "shortest_distances_of_other_pairs_Å": {"Li–Ni": 2.59, "Li–Li": 2.7, "Li–Sr": 3.48, "Sr–Ni": 3.96}, "lowest_mixture_of_other_formulas": [{"formula": "Sr2NiH6", "space_group": "Cmce", "share_of_atoms": 0.45, "formation_energy_eV_per_atom": -0.534, "structure_is_by_analogy": true}, {"formula": "Li2NiH4", "space_group": "I4/mmm", "share_of_atoms": 0.35, "formation_energy_eV_per_atom": -0.343, "structure_is_from": "Alexandria"}, {"formula": "LiH", "space_group": "Fm-3m", "share_of_atoms": 0.2, "formation_energy_eV_per_atom": -0.468, "structure_is_from": "the Materials Project"}], "energy_above_that_mixture_meV_per_atom": 82}, "notes_on_the_results": {"notes": ["Through its 7 H, Li shares faces with 1 Li and 1 Sr, edges with 2 Li, 3 Sr and 3 Ni, and corners with 4 Li. Through its 10 H, Sr shares faces with 2 Li, edges with 6 Li and 6 Sr, and corners with 4 Ni. Through its 4 H, Ni shares edges with 6 Li, and corners with 4 Sr.", "The formation energy is relative to bcc Li, fcc Sr (ferromagnetic in r²SCAN, unlike the real metal; the moments lower that metal by about 8 meV per Sr atom), ferromagnetic fcc Ni and H₂ molecules.", "No moments survive from a start with parallel spins.", "The band gap is indirect, from Γ to a point near k = (0, 0.49, 0.48). The least direct gap lies at a point near k = (0, 0.51, 0.48). Here k is in the reciprocal axes of the conventional cell.", "At its size, the gap in r²SCAN is typically 20 to 40% too narrow, by our tests, and can be under half the real one."]}, "run_times": {"relaxation_and_ground_state": ["The learned potential PET-OMat, first guess at the structure, which DFT may not use (10 atoms): 12 s on 4 vCPUs (AMD EPYC).", "r²SCAN single point, 3 runs (10 atoms): from 10 s (96 k-points, spin-polarised) to 16 s (480 k-points) on 4 vCPUs (Intel Xeon), summing to 39 s.", "r²SCAN relaxation (10 atoms, 192 k-points, 7 steps): 4 s on 16 vCPUs (AMD EPYC).", "r²SCAN single point with band energies (10 atoms, 240 k-points, bands at 357 k-points): 8 s on 16 vCPUs (Intel Xeon).", "r²SCAN single point with band energies, 2 runs (10 atoms, 240 k-points): 11 s (bands at 30 k-points) and 12 s (bands at 21 k-points) on 4 vCPUs (Intel Xeon).", "Together these used 8.1 vCPU-minutes."]}}